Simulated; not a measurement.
{"formula": "LaMoN3", "space_group": "Pm", "property": "band gap", "method": {"name": "HSE06, without phonons or spin–orbit coupling, but for the values that name the coupling", "program": "dft", "known_error": "In our tests on 27 semiconductors to which it gave under 1 eV, HSE06 missed the measured gap by 0.2 eV on average."}, "notes": ["Coordinates of k are in the reciprocal axes of the conventional cell."], "structure": {"cell": {"a": 5.812, "b": 3.885, "c": 6.004, "beta": 95.61}, "sites": [["La", "1a", 0, 0, 0], ["La", "1a", 0.4703, 0, 0.5178], ["Mo", "1b", -0.0046, 0.5, 0.4954], ["Mo", "1b", 0.5189, 0.5, 0.0073], ["N", "1a", 0.032, 0, 0.4168], ["N", "1a", 0.5366, 0, 0.9291], ["N", "1b", 0.2478, 0.5, 0.7153], ["N", "1b", 0.3307, 0.5, 0.2221], ["N", "1b", 0.7553, 0.5, 0.6546], ["N", "1b", 0.8168, 0.5, 0.1545]], "relaxed_in": "r²SCAN", "starting_structure": "a calculated one from the Alexandria database"}, "values": {"band_gap_eV": 0.96, "gap_type": "indirect", "valence_top_at": "zone-boundary point k = (0, 0.5, 0)", "conduction_bottom_at": "Γ", "least_direct_gap_eV": 1.85, "least_direct_gap_at": "Γ", "band_gap_with_spin_orbit_eV": 0.96}, "ground_state": {"method": "r²SCAN", "program": "dft", "energy_above_hull_meV_per_atom": 12, "band_gap_eV": 0.48, "magnetic_order": "none"}, "notes_on_the_results": {"notes": ["Spin–orbit coupling doesn't change the gap in r²SCAN on this structure, and so is taken not to change HSE06's.", "The remaining notes are on the crystal's structure and ground state.", "The crystal lies 12 meV per atom above another structure of this formula, one from the Materials Project in space group C2/c."]}, "run_times": {"this_property": ["HSE06 single point with band energies (10 atoms, 147 k-points, bands at 5 k-points): 53 s on 16 vCPUs (Intel Xeon).", "HSE06 single point (10 atoms, 147 k-points): 46 s on 16 vCPUs (Intel Xeon).", "r²SCAN+SOC single point with band energies (10 atoms, 120 k-points, with a search for the band edges over many further k-points): 47 s on 16 vCPUs (Intel Xeon).", "Together these used 39 vCPU-minutes.", "Of these, the runs added for a study of the band edges with spin–orbit coupling (methods run: r²SCAN+SOC) used 13 vCPU-minutes.", "A calculation may also rest on runs that weren't added for it."]}}